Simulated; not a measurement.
{"formula": "Tl2PtCl6", "space_group": "Fm-3m", "property": "band gap", "method": {"name": "HSE06, without phonons or spin–orbit coupling, but for the values that name the coupling", "program": "dft", "known_error": "We have no test on such crystals, and in our tests on nine compounds of Pd, Pt or Ir without moments, none an oxide, fluoride or chloride, HSE06 missed the measured gap by 0.3 eV on average, either way."}, "notes": ["If this gap lies between the filled and the empty d levels of Pt, excitations within that shell can absorb light far below it.", "The change that spin–orbit coupling makes to the gap is from HSE06 made self-consistent with it.", "In our tests on five halides of Tl or Pb, HSE06's gap with the coupling was 0.4 to 1.0 eV narrower than the measured one."], "structure": {"cell": {"a": 9.694}, "sites": [["Tl", "8c", 0.25, 0.25, 0.25], ["Pt", "4a", 0, 0, 0], ["Cl", "24e", 0.2399, 0, 0]], "relaxed_in": "r²SCAN+rVV10", "starting_structure": "a measured one from the Crystallography Open Database"}, "values": {"band_gap_eV": 2.58, "gap_type": "indirect, but nearly direct", "valence_top_at": "W", "conduction_bottom_at": "X", "least_direct_gap_eV": 2.6, "least_direct_gap_at": "X", "band_gap_with_spin_orbit_eV": 2.55, "gap_type_with_spin_orbit": "indirect", "least_direct_gap_with_spin_orbit_eV": 2.62}, "ground_state": {"method": "r²SCAN+rVV10", "program": "dft", "energy_above_hull_meV_per_atom": 0, "band_gap_eV": 1.67, "band_gap_with_spin_orbit_eV": 1.61, "magnetic_order": "none"}, "run_times": {"this_property": ["HSE06 single point with band energies, 2 runs (9 atoms): 10 s (16 k-points, bands at 2 k-points) and 16 s (4×4×4 k-mesh, bands at 1 k-point) on 16 vCPUs (AMD EPYC).", "HSE06+SOC single point with band energies (9 atoms, 16 k-points, bands at 2 k-points): 58 s on 16 vCPUs (AMD EPYC).", "Together these used 22 vCPU-minutes."]}}